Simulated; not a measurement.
{"material": "amorphous Al₅₇Y₂₃Si₂₀ oxynitride with 10% N", "family": "silicate glasses and oxynitrides", "design": {"base": "Al", "second": "Y", "second_percent": 23, "third": "Si", "third_percent": 20, "fourth": null, "fourth_percent": 0, "nitrogen": 10}, "nominal_atomic_percent": {"Al": 22.58, "N": 6.04, "O": 54.34, "Si": 7.92, "Y": 9.11}, "method": "One cell of this glass, which learned potentials quenched from the melt and DFT then relaxed. One cell's values scatter about the glass's. Springs kept the hot anions from pairing. So fast a quench leaves more disorder than a real glass has, and the composition may really crystallise or unmix. VASP then calculated the cells in r²SCAN+rVV10 at one k-point, without spin. A cell counts as relaxed if no force is over 0.15 eV/Å. A learned potential proposes how the ions follow a strain or a field, and directions in which it slides are pinned. That can leave one cell's modulus a fifth too high. The moduli are Voigt's averages, an upper bound. Neighbours are counted within 1.32 times the cation's usual distance to its three nearest anions, and their means are over the cations. The mean bond length averages each kind of bond's median. The formation energy is from the elements' crystals and molecules, whose runs had their own cutoff and k-meshes, with no correction. The electrons' responses are plain r²SCAN's. The spectrum is of independent electrons on a finer mesh, with the empty bands raised by HSE06's shift. Tauc's line is fitted where α is 30,000 to 200,000 per cm, and no gap is given where it ends well below the cells' lowest transitions. The index is at 633 nm, from ε∞ in a finite field, with that spectrum's dispersion.", "check_against_measurements": {"summary": "Against measurements on dense films and bulk glasses of oxides and oxynitrides, this method's mean error, and its root-mean-square error in a change, were: density 1% low and 5% (45 cases); Young's modulus 18% low and 21% (29 cases); index 1% high and 3% (34 cases); dielectric constant κ 3% low and 37% (76 cases); Tauc gap 13% low and 23% (31 cases, and 1 with no value). Over amorphous materials of all sorts, they were 1% high and 2% for 50 bond lengths, and 1% high and 13% for 53 coordination numbers. No formation energy or thermal conductivity was compared.", "properties": {"density": {"bar": "met", "least_change_taken_as_resolved": "12%"}, "Young's modulus": {"bar": "missed, with an error in a change of 21% (23% among films), against a bar of 11% and 64% for predicting no change", "least_change_taken_as_resolved": "26%"}, "refractive index": {"bar": "missed, with an error in a change of 4.1% among films, against a bar of 3.5% and 19% for predicting no change", "least_change_taken_as_resolved": "7%"}, "dielectric constant κ": {"bar": "missed, with an error in a change of 37% (45% among films), against a bar of 15% and 90% for predicting no change", "least_change_taken_as_resolved": "45%"}, "Tauc gap": {"bar": "missed, with an error in a change of 23%, against a bar of 9% and 39% for predicting no change", "least_change_taken_as_resolved": "26%"}, "mean bond length": {"bar": "missed, with an error in a change of 2.7% among films, against a bar of 2% and 22% for predicting no change", "least_change_taken_as_resolved": "4%"}, "mean coordination number": {"bar": "missed, with an error in a change of 13% (15% among films), against a bar of 10% and 69% for predicting no change", "least_change_taken_as_resolved": "17%"}}}, "atoms_in_the_cell": {"Al": 23, "N": 6, "O": 55, "Si": 8, "Y": 9}, "density_g_per_cm3": 3.451, "youngs_modulus_gpa": 104.193, "mean_coordination": 4.725, "mean_bond_length_angstrom": 1.938, "formation_energy_ev_per_atom": -3.134, "static_dielectric_constant": 10.87, "refractive_index": 1.745, "tauc_gap_ev": 5.285, "bulk_modulus_gpa": 92.459, "shear_modulus_gpa": 39.702, "electronic_dielectric_constant": 2.985, "hse06_gap_between_levels_at_gamma_ev": 4.478, "failures": [], "structure_from_the_learned_potential": {"cubic_cell_side_angstrom": 10.802, "positions_angstrom": {"Al": [[2.999, 5.048, 5.589], [7.739, 9.496, 4.183], [1.008, 6.842, 8.974], [10.379, 0.021, 4.821], [8.047, 9.852, 9.017], [7.87, 4.489, 7.402], [6.521, 0.874, 0.277], [9.311, 2.183, 6.98], [1.175, 3.998, 3.918], [4.989, 3.487, 6.563], [5.665, 7.571, 3.269], [5.969, 4.864, 4.519], [5.682, 3.76, 9.908], [1.584, 9.72, 7.038], [0.602, 7.718, 3.226], [0.418, 4.428, 7.201], [6.427, 1.466, 8.087], [4.001, 7.172, 0.305], [7.022, 7.253, 6.092], [2.167, 9.936, 2.953], [3.398, 8.131, 5.141], [7.97, 4.808, 10.79], [6.72, 6.755, 8.749]], "N": [[3.863, 3.542, 9.804], [4.925, 1.756, 7.073], [7.05, 3.887, 3.372], [2.681, 6.206, 9.321], [4.345, 3.598, 2.157], [7.109, 4.887, 9.122]], "O": [[5.03, 8.515, 4.637], [3.185, 6.707, 6.063], [3.442, 0.194, 4.102], [9.538, 1.453, 5.407], [5.769, 7.319, 7.308], [6.475, 4.409, 6.254], [2.432, 5.218, 3.634], [9.732, 9.939, 8.547], [3.374, 8.778, 10.389], [8.162, 6.337, 7.113], [1.027, 0.322, 3.847], [5.376, 10.329, 0.396], [3.424, 0.766, 10.072], [10.356, 4.066, 3.17], [6.45, 4.184, 0.695], [1.466, 0.068, 8.318], [0.986, 3.111, 1.195], [7.228, 8.404, 2.9], [0.16, 6.053, 7.653], [6.949, 6.413, 4.538], [6.76, 0.153, 4.448], [2.131, 1.321, 6.114], [9.166, 8.625, 0.846], [8.009, 8.656, 5.708], [0.711, 9.171, 2.21], [9.307, 3.942, 0.63], [2.956, 10.682, 1.546], [3.263, 9.372, 6.485], [0.217, 9.664, 5.939], [7.684, 2.516, 7.479], [9.551, 1.821, 2.139], [7.656, 8.164, 9.298], [1.324, 4.325, 5.674], [6.839, 10.594, 7.989], [4.385, 4.058, 5.016], [8.29, 6.326, 0.872], [10.587, 6.891, 10.185], [9.572, 3.935, 6.851], [10.303, 1.682, 8.257], [3.665, 4.448, 7.334], [2.111, 2.559, 3.662], [5.364, 7.056, 9.938], [1.344, 8.248, 7.954], [6.492, 1.805, 1.791], [10.546, 6.659, 2.041], [5.022, 7.869, 1.64], [0.224, 0.51, 10.536], [10.336, 7.09, 4.522], [7.887, 10.634, 10.695], [2.246, 8.329, 3.851], [1.543, 3.767, 8.434], [4.888, 5.938, 3.393], [3.202, 5.966, 1.271], [6.266, 2.041, 9.785], [9.198, 10.308, 3.624]], "Si": [[6.018, 3.389, 2.094], [3.706, 5.137, 2.539], [3.738, 10.258, 0.169], [10.783, 0.33, 8.978], [9.765, 7.159, 0.692], [2.938, 4.611, 8.89], [2.251, 1.236, 4.538], [10.277, 3.204, 1.665]], "Y": [[2.913, 2.334, 0.944], [9.986, 10.524, 1.375], [8.008, 1.805, 3.714], [3.776, 7.729, 8.168], [9.992, 7.753, 6.645], [2.875, 1.82, 8.189], [6.875, 8.485, 0.607], [8.83, 5.818, 3.307], [5.022, 10.706, 5.671]]}}, "structure_relaxed_by_dft": {"cubic_cell_side_angstrom": 10.789, "positions_angstrom": {"Al": [[2.985, 5.042, 5.589], [7.732, 9.476, 4.168], [1.014, 6.839, 8.969], [10.365, 0.013, 4.81], [8.048, 9.835, 9.013], [7.859, 4.482, 7.399], [6.516, 0.869, 0.271], [9.295, 2.182, 6.966], [1.155, 4.001, 3.919], [4.98, 3.489, 6.562], [5.653, 7.556, 3.256], [5.959, 4.855, 4.519], [5.679, 3.753, 9.898], [1.588, 9.71, 7.03], [0.611, 7.695, 3.226], [0.412, 4.421, 7.206], [6.419, 1.456, 8.073], [3.983, 7.14, 0.28], [7.015, 7.248, 6.086], [2.165, 9.917, 2.944], [3.399, 8.125, 5.14], [7.957, 4.805, 10.773], [6.725, 6.741, 8.728]], "N": [[3.861, 3.541, 9.802], [4.92, 1.754, 7.06], [7.036, 3.877, 3.369], [2.688, 6.206, 9.339], [4.334, 3.588, 2.166], [7.097, 4.873, 9.107]], "O": [[5.027, 8.507, 4.625], [3.169, 6.702, 6.059], [3.432, 0.198, 4.088], [9.53, 1.447, 5.398], [5.759, 7.313, 7.294], [6.467, 4.41, 6.25], [2.42, 5.215, 3.64], [9.735, 9.929, 8.55], [3.375, 8.762, 10.361], [8.145, 6.333, 7.121], [1.018, 0.319, 3.829], [5.375, 10.308, 0.391], [3.432, 0.762, 10.046], [10.326, 4.065, 3.168], [6.442, 4.177, 0.695], [1.472, 0.066, 8.314], [1.0, 3.154, 1.192], [7.223, 8.373, 2.893], [0.166, 6.051, 7.647], [6.936, 6.405, 4.539], [6.751, 0.148, 4.424], [2.108, 1.315, 6.106], [9.151, 8.62, 0.841], [8.002, 8.651, 5.701], [0.714, 9.142, 2.202], [9.296, 3.938, 0.616], [2.954, 10.653, 1.54], [3.266, 9.368, 6.477], [0.221, 9.648, 5.933], [7.671, 2.511, 7.469], [9.557, 1.818, 2.13], [7.659, 8.147, 9.281], [1.313, 4.318, 5.676], [6.843, 10.575, 7.981], [4.372, 4.059, 5.017], [8.273, 6.32, 0.876], [10.571, 6.879, 10.169], [9.551, 3.938, 6.839], [10.3, 1.693, 8.241], [3.654, 4.448, 7.333], [2.091, 2.564, 3.652], [5.371, 7.035, 9.922], [1.356, 8.241, 7.949], [6.476, 1.793, 1.781], [10.532, 6.651, 2.04], [5.007, 7.84, 1.629], [0.242, 0.542, 10.534], [10.314, 7.074, 4.519], [7.887, 10.626, 10.678], [2.242, 8.32, 3.856], [1.533, 3.771, 8.444], [4.88, 5.927, 3.395], [3.186, 5.955, 1.276], [6.252, 2.032, 9.767], [9.186, 10.293, 3.61]], "Si": [[6.008, 3.379, 2.094], [3.694, 5.126, 2.542], [3.738, 10.238, 0.162], [10.782, 0.343, 8.974], [9.75, 7.153, 0.691], [2.933, 4.613, 8.897], [2.236, 1.237, 4.526], [10.269, 3.212, 1.659]], "Y": [[2.905, 2.33, 0.94], [9.985, 10.509, 1.37], [8.007, 1.796, 3.696], [3.773, 7.722, 8.153], [9.979, 7.75, 6.645], [2.87, 1.823, 8.177], [6.855, 8.465, 0.601], [8.806, 5.827, 3.297], [5.023, 10.697, 5.651]]}}, "run_times": ["melt and quench on the learned potential PET-MAD-S 1.6 (with VASP's single points, to correct its pressure), 6 runs (101 atoms): 5,974 to 10,337 s each on 4 vCPUs (AMD EPYC).", "r²SCAN+rVV10 relaxation in VASP, 6 runs (101 atoms): 257 to 707 s each on 16 vCPUs (AMD EPYC, Intel Xeon).", "r²SCAN response to a field in VASP, 4 runs (101 atoms): 917 to 1,513 s each on 16 vCPUs (AMD EPYC, Intel Xeon).", "r²SCAN+rVV10 force constants in VASP, 4 runs (101 atoms): 419 to 856 s each on 16 vCPUs (AMD EPYC, Intel Xeon).", "r²SCAN+rVV10 elastic constants in VASP, 6 runs (101 atoms): 829 to 1,593 s each on 16 vCPUs (AMD EPYC, Intel Xeon).", "HSE06 levels in VASP, 4 runs (101 atoms): 147 to 247 s each on 16 vCPUs (AMD EPYC, Intel Xeon).", "r²SCAN optical spectrum in VASP, 4 runs (101 atoms): 618 to 956 s each on 16 vCPUs (AMD EPYC)."]}